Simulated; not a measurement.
{"formula": "Cs2LiCuH4", "space_group": "Fddd", "property": "refractive index and optical absorption", "method": {"name": "r²SCAN by independent particles, moved to HSE06's gap, without excitons, local fields, phonons or spin–orbit coupling", "program": "dft", "known_error": "In our tests on 54 crystals with direct gaps over 1.2 eV, it missed the refractive index measured below the gap by 3% on average, while Abbe numbers were about a quarter too high, and absorption near the edge was often only half the measured."}, "notes": ["The onsets share the error of HSE06's gap. In our tests on 80 compounds of Cu or Ag, HSE06 missed the measured gap by 0.35 eV on average, and was usually too narrow.", "Coordinates of k are in the reciprocal axes of the conventional cell.", "The remaining notes are on the crystal's structure and ground state.", "The gap in r²SCAN is typically 20 to 30% too narrow, by our tests."], "values": {"refractive_index_at_long_wavelengths": 1.87, "electronic_permittivity": 3.48, "refractive_index_at_589_nm": 1.96, "refractive_index_at_589_nm_by_polarisation": {"along a": 1.99, "along b": 1.96, "along c": 1.92}, "birefringence_at_long_wavelengths": 0.043, "birefringence_at_589_nm": 0.073, "abbe_number": 12, "onset_of_direct_absorption_at_1_per_μm_eV": 3.08, "onset_above_band_gap_eV": 0.03, "onset_of_direct_absorption_at_10_per_μm_eV": 3.89, "direct_absorption_at_589_nm_per_μm": 0, "efficiency_of_an_ideal_solar_cell_0.5_μm_thick_by_direct_absorption_percent": 3.5}, "structure": {"origin_choice": 2, "cell": {"a": 4.782, "b": 12.098, "c": 21.98}, "sites": [["Cs", "16g", 0.125, 0.125, 0.298], ["Li", "8a", 0.125, 0.125, 0.125], ["Cu", "8b", 0.125, 0.125, 0.625], ["H", "32h", 0.0912, 0.2965, 0.8348]], "relaxed_in": "r²SCAN", "starting_structure": "a guess, made by putting other elements into another crystal's structure, and relaxing or resizing it with learned potentials"}, "ground_state": {"method": "r²SCAN", "program": "dft", "energy_above_hull_meV_per_atom": 0, "magnetic_order": "none"}, "notes_on_the_results": {"notes": ["Every transition is moved up by 0.73 eV, which makes the least direct gap 3.06 eV, as in HSE06. That is also its band gap.", "The transition across r²SCAN's least direct gap, at a point near k = (0.48, 0, 0), is weak: its Kane energy 2|p|²/m is 0.98 eV, as a mean over polarisations (2.9 along a, 0.00 along b and 0.00 along c). The first transition at that point whose mean Kane energy is 1 eV or more lies 1.22 eV higher.", "Some polarisation reaches 1 per μm at 3.06 eV, and at 3.73 eV all of them do, a spread of 0.68 eV. By axis, it is first reached at 3.06 eV along a, 3.73 eV along b and 3.64 eV along c.", "Up to 10 eV, the mean ε₂, smoothed by 0.1 eV, has peaks of 4.5 at 4.3 eV and 2.8 at 7.2 eV.", "Sunlight (AM1.5G) offers 1.6 mA/cm² above the band gap of 3.06 eV, of which a film 500 nm thick on a mirror, with no reflection at its front, absorbs 1.4. With only the radiative loss of a perfect absorber with that gap, a film's efficiency would be 3.5%."]}, "run_times": {"this_property": ["HSE06 single point with band energies (16 atoms, 40 k-points, bands at 2 k-points): 15 s on 16 vCPUs (AMD EPYC).", "r²SCAN single point with independent-particle optics (16 atoms, 81 k-points, 106 bands, k·p interpolation between the k-points): 53 s on 4 vCPUs (AMD EPYC).", "r²SCAN single point with independent-particle optics (16 atoms, 81 k-points, 1 k-point for the optics, 26 empty bands): 15 s on 4 vCPUs (AMD EPYC).", "Together these used 8.5 vCPU-minutes."]}}